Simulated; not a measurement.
{"formula": "Na2ZrGeO5", "space_group": "P2_1/c", "property": "relaxed structure and formation energy", "method": {"name": "r²SCAN", "program": "dft", "known_error": "On oxides and halides in our tests, it missed measured formation enthalpies by 0.07 eV per atom and volumes by 1% on average. Its competing phases and elements may have used any of our builds. Put on one zero, their energies agreed within 0.13 meV per atom in nine of ten, but about one magnetic run in fifty ended in another state."}, "notes": ["The hull is built from a list of measured and predicted phases of these elements, in the same method. Most of those were relaxed by a learned potential and then loosely by DFT, which in a few left the potential's cell as it was.", "In our tests the cohesive energies of 22 transition metals missed by 0.4 eV per atom on average, and a compound carries its elements' errors in proportion.", "A label such as Na1 counts that element's sites, in the structure's order.", "The formation energy is relative to bcc Na, ω-Zr (lower in r²SCAN than its usual form), diamond Ge and O₂ molecules.", "Our list of phases has no other structure of this formula, so none was compared.", "The gap in r²SCAN is typically 20 to 30% too narrow, by our tests."], "structure": {"cell": {"a": 14.186, "b": 5.548, "c": 13.877, "beta": 119.51}, "sites": [["Na", "4e", 0.0769, 0.269, 0.4267], ["Na", "4e", 0.179, 0.7313, 0.3499], ["Na", "4e", 0.3221, 0.2554, 0.1717], ["Na", "4e", 0.4223, 0.731, 0.3524], ["Zr", "4e", 0.0624, 0.2323, 0.1934], ["Zr", "4e", 0.4362, 0.7366, 0.6316], ["Ge", "4e", 0.1583, 0.7125, 0.0922], ["Ge", "4e", 0.3399, 0.22, 0.4328], ["O", "4e", 0.0023, 0.5241, 0.2307], ["O", "4e", 0.0904, 0.6902, 0.4543], ["O", "4e", 0.1213, 0.6026, 0.6693], ["O", "4e", 0.1301, 0.0943, 0.6011], ["O", "4e", 0.2023, 0.2169, 0.847], ["O", "4e", 0.2988, 0.7714, 0.6492], ["O", "4e", 0.3588, 0.5887, 0.9685], ["O", "4e", 0.3826, 0.0989, 0.0492], ["O", "4e", 0.4127, 0.201, 0.8659], ["O", "4e", 0.496, 0.0329, 0.7266]], "relaxed_in": "r²SCAN", "before_relaxation": {"source": "a measured one from the Crystallography Open Database", "space_group": "P2_1/c", "cell": {"a": 13.991, "b": 5.56, "c": 13.88, "beta": 119.22}, "sites": [["Na", "4e", 0.078, 0.209, 0.43], ["Na", "4e", 0.179, 0.731, 0.351], ["Na", "4e", 0.318, 0.235, 0.17], ["Na", "4e", 0.422, 0.738, 0.353], ["Zr", "4e", 0.0632, 0.2371, 0.1936], ["Zr", "4e", 0.4361, 0.7396, 0.6302], ["Ge", "4e", 0.1588, 0.7314, 0.0914], ["Ge", "4e", 0.3402, 0.2316, 0.4335], ["O", "4e", 0.007, 0.523, 0.235], ["O", "4e", 0.09, 0.69, 0.46], ["O", "4e", 0.124, 0.605, 0.668], ["O", "4e", 0.129, 0.062, 0.607], ["O", "4e", 0.203, 0.215, 0.844], ["O", "4e", 0.296, 0.729, 0.643], ["O", "4e", 0.365, 0.579, 0.97], ["O", "4e", 0.383, 0.089, 0.047], ["O", "4e", 0.409, 0.208, 0.865], ["O", "4e", 0.493, 0.038, 0.727]]}}, "values": {"formation_energy_eV_per_atom": -2.541, "energy_above_hull_meV_per_atom": 5, "cohesive_energy_eV_per_atom": 5.42, "band_gap_eV": 4.2, "gap_is_direct": true, "least_direct_gap_eV": 4.2, "density_g_per_cm3": 4.05, "volume_Å3_per_atom": 13.2, "magnetic_order": "none", "dimensions_of_bonding": 3, "is_polar": false, "nearest_neighbours_Å": {"Ge–O": 1.74, "Zr–O": 2.01, "Na–O": 2.34}, "neighbours": {"Na1": "6 O at 2.34 to 2.77 Å [1 more O at 3.23 Å]", "Na2 and Na3": "7 O at 2.35 to 3.08 Å [1 more O at 3.39 to 3.46 Å]", "Na4": "6 O (5 at 2.35 to 2.52 and 1 at 2.84 Å) [1 more O at 3.16 Å]", "Zr1 and Zr2": "6 O at 2.01 to 2.20 Å [ZrO₆ octahedron, angles 84 to 99°]", "Ge1 and Ge2": "4 O at 1.74 to 1.77 Å [GeO₄ tetrahedron, angles 105 to 112°]", "O1 and O10": "2 Zr at 2.01 to 2.06 Å (158 to 159° apart) and 4 Na at 2.34 to 2.84 Å", "O2, O3, O4, O7, O8 and O9": "1 Ge at 1.74 to 1.77 Å, 1 Zr at 2.12 to 2.20 Å and 2 Na at 2.35 to 2.55 Å", "O5": "1 Ge at 1.75 Å, 1 Zr at 2.10 Å (Ge–O–Zr 148°) and 3 Na (1 at 2.51, 1 at 2.52 and 1 at 3.08 Å)", "O6": "1 Ge at 1.75 Å, 1 Zr at 2.09 Å (Ge–O–Zr 151°) and 3 Na (1 at 2.48, 1 at 2.65 and 1 at 2.94 Å)"}, "shortest_distances_of_other_pairs_Å": {"Na–Zr": 3.15, "Na–Ge": 3.23, "Na–Na": 3.37, "Zr–Ge": 3.58, "Zr–Zr": 3.99}, "lowest_mixture_of_other_formulas": [{"formula": "Na2GeO3", "space_group": "Cmc2_1", "share_of_atoms": 0.667, "formation_energy_eV_per_atom": -1.948, "structure_is_from": "the Materials Project"}, {"formula": "ZrO2", "space_group": "P2_1/c", "share_of_atoms": 0.333, "formation_energy_eV_per_atom": -3.742, "structure_is_from": "the Materials Project"}], "energy_above_that_mixture_meV_per_atom": 5}, "measured": ["Measured at an unlisted temperature: a = 13.991 Å, b = 5.560 Å, c = 13.880 Å and β = 119.22° (Doklady Akademii Nauk SSSR 216, 82, 1974; COD 1530496). The relaxed volume is 0.9% larger. In the measured cell, the relaxed fractional coordinates put the farthest atom 0.34 Å from its measured place. One Ge atom's 4 nearest O in the measured crystal lie at a mean of 1.68 Å, and in the relaxed one the same atoms lie at a mean of 1.75 Å. One Na atom's 5 nearest O in the measured crystal lie at a mean of 2.51 Å, and in the relaxed one the same atoms lie at a mean of 2.42 Å. Either the calculation or the measurement may be at fault, since published coordinates are often much less sure than the cell.", "Measured: volume 13.09 Å³/atom (diffraction)."], "notes_on_the_results": {"notes": ["DFT reaches this structure both by itself and after a learned potential has taken the relaxation's first steps. No distortion of lower symmetry was looked for, except any that an order of spins or orbitals brings, so the crystal may be unstable against one.", "Through their 6 O, Na1 and Na4 each share faces with 2 Na and 2 Zr, an edge with 1 Na, and corners with 3 Na (Na–O–Na 89 to 172°), 2 Zr and 4 Ge. Through their 7 O, Na2 and Na3 each share faces with 2 Na and 2 Zr, edges with 1 Na, 1 Zr and 1 Ge, and corners with 5 Na, 1 Zr and 3 Ge. Through its 6 O, each Zr shares faces with 4 Na, an edge with 1 Na, and corners with 3 Na, 2 Zr (Zr–O–Zr 158 to 159°) and 4 Ge. Through its 4 O, each Ge shares an edge with 1 Na, and corners with 7 Na and 4 Zr.", "The relaxed crystal is itself among the listed phases, one from the Materials Project, and the Materials Project or the COD lists a sample in its space group.", "No moments survive from a start with parallel spins.", "The band gap is direct, at Γ."]}, "run_times": {"relaxation_and_ground_state": ["The learned potential PET-MAD, first guess at the structure, which DFT may not use (72 atoms): 27 s on 4 vCPUs (AMD EPYC).", "r²SCAN single point, 2 runs (72 atoms): 71 s (12 k-points, spin-polarised) and 76 s (40 k-points) on 4 vCPUs (Intel Xeon).", "r²SCAN single point (72 atoms, 12 k-points, spin-polarised): 4 s on one H100 GPU.", "r²SCAN relaxation, 2 runs (72 atoms, 12 k-points): 48 s (5 steps) and 89 s (6 steps) on 4 vCPUs (Intel Xeon 6975P-C).", "r²SCAN single point with band energies (72 atoms, 12 k-points, bands at 73 k-points): 59 s on 16 vCPUs (AMD EPYC).", "r²SCAN single point with band energies (72 atoms, 12 k-points, bands at 7 k-points): 3 s on one H100 GPU.", "Together these used 36 vCPU-minutes and 7 s of an H100."]}}